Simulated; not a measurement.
{"formula": "ScZrPdAu", "space_group": "F-43m", "property": "optical response and colour of a metal", "method": {"name": "r²SCAN", "program": "dft", "known_error": "In our tests on 21 metals, its reflectance near 633 nm missed the measured one by 4 percentage points in the median, but by 19 to 28 in copper, TiN and AuAl₂, and in an earlier test by 38 in VN."}, "notes": ["The spectrum is that of independent particles, without local fields or spin–orbit coupling. The free electrons' damping isn't calculated, but taken as 0.1 eV. The transitions between bands are smeared by 0.1 eV, and their lifetimes, which would smooth peaks and dips, are left out.", "A reflectance is a flat surface's at normal incidence, and the colour is that of its mirror reflection in daylight. They and ε are means over polarisations. The film is free-standing and has that mean ε, and the sunlight is AM1.5G. The sphere is far smaller than the wavelength, and a value for a range is a mean over photon energy. The dip is the lowest clear local minimum from 390 to 750 nm, and its place is only rough.", "r²SCAN puts the filled d bands of Au too high, so any transitions from them begin too low, in a true metal by some tenths of an eV.", "The lowest plasmon is taken as the first energy at which ε₁ rises through zero with an ε₂ under 2, or under 5 if that zero is sharp. The strongest peak of energy loss can lie far higher. Over 8 eV ε₁ often grazes zero, so the plasmon can be many eV wide, and another zero could have counted. Its energy hasn't been tested against measurement."], "values": {"unscreened_plasma_energy_of_free_electrons_eV": 5.14, "lowest_plasmon_eV": 12.16, "interband_onset_eV": null, "reflectance_percent": {"450 nm": 27, "550 nm": 39, "633 nm": 56, "650 nm": 58}, "permittivity_at_633_nm": {"ε1": -5.0, "ε2": 7.3}, "dip_in_reflectance": {"wavelength_nm": 460, "reflectance_percent": 27}, "interband_ε2": {"0.5 eV": 73, "0.75 eV": 29, "1 eV": 18, "1.25 eV": 12, "1.5 eV": 11, "2 eV": 6.7, "3 eV": 6.5, "5 eV": 10}, "plasmonic_quality_−ε1/ε2_at_633_nm": 0.68, "colour_CIELAB": {"L*": 70, "a*": 11, "b*": 18, "C*": 21}, "sunlight_absorbed_by_an_opaque_piece_percent": 40, "daylight_through_a_10_nm_film_percent": 54, "absorption_of_a_small_sphere_in_water_um2_per_um3": {"400 to 700 nm": 27, "700 to 1350 nm": 7.0}, "mean_interband_ε2_from_800_to_2500_nm": 23}, "structure": {"cell": {"a": 6.724}, "sites": [["Sc", "4a", 0, 0, 0], ["Zr", "4b", 0.5, 0.5, 0.5], ["Pd", "4c", 0.25, 0.25, 0.25], ["Au", "4d", 0.75, 0.75, 0.75]], "relaxed_in": "r²SCAN", "starting_structure": "a calculated one from the Alexandria database"}, "ground_state": {"method": "r²SCAN", "program": "dft", "energy_above_hull_meV_per_atom": 79, "magnetic_order": "none"}, "notes_on_the_results": {"notes": ["The mean ε₁ first rises through zero at 2.37 eV, but with an ε₂ of 5.7 that is too damped to count as a plasmon. The lowest zero that is sharp, or has little loss, is the plasmon at 12.16 eV.", "Up to 8 eV, the mean ε₂ of the transitions between bands has a local peak of 11 at 5.3 eV. It is already over 1 at 0.3 eV, the lowest energy that is looked at, so no onset is given. A clear window, in which it stays under 1 just above the plasmon, is looked for only where the plasmon lies under 5 eV.", "Between 0.5 and 5 eV, a small sphere of it in water absorbs with its most prominent peak at 2.19 eV, where its cross-section for each volume is 36 μm² per μm³ and ε is −2.0 + 6.1i. The sphere's plasmon needs ε₁ near −3.5 and a small ε₂."]}, "run_times": {"this_property": ["r²SCAN single point with independent-particle optics (4 atoms, 9×9×9 k-mesh, 70 bands, k·p interpolation between the k-points): 33 s on 4 vCPUs (Intel Xeon)."]}}